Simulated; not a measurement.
{"formula": "Sc5Co2Zn", "space_group": "I4/mcm", "property": "altermagnetism and spin splitting", "method": {"name": "r²SCAN", "program": "dft", "known_error": "Its classing of a given order agreed with a second analysis for all 137 antiferromagnets in our tests, so it is as sure as the calculated order and structure."}, "notes": ["The remaining notes are on the crystal's structure and ground state.", "r²SCAN puts the magnetic metals Cr, Fe and Co too low in energy beside many of their compounds, so one that has been made can seem unstable, most of all where that element is among its competing phases."], "caution": "The crystal's structure or ground state is in some doubt; see the notes after the results.", "values": {"is_altermagnet": false, "largest_spin_moment_within_a_sphere_μB": 0.64}, "structure": {"cell": {"a": 7.087, "c": 11.939}, "sites": [["Sc", "4c", 0, 0, 0], ["Sc", "16l", 0.1597, 0.6597, 0.1386], ["Co", "8h", 0.3648, 0.8648, 0], ["Zn", "4a", 0, 0, 0.25]], "relaxed_in": "r²SCAN", "starting_structure": "a calculated one from the Alexandria database"}, "ground_state": {"method": "r²SCAN", "program": "dft", "energy_above_hull_meV_per_atom": 74, "magnetic_order": "antiferromagnetic", "kind_of_order_is_decided_in_this_method": false}, "notes_on_the_results": {"notes": ["In the calculated order, spins are opposed in all of the Co–Co pairs at 2.71 Å and in half at 3.90 Å. The real crystal's pattern can be another.", "It isn't an altermagnet, since an inversion takes one spin's atoms to the other's, which makes the two spins' bands the same at every k-point. None of the orders that were searched is one.", "The remaining notes are on the crystal's structure and ground state.", "The magnetic order is undecided, since the lowest states are too close to rank with confidence. DFT often gives a metal weak moments that the real one lacks, so this one's may not be real."]}}